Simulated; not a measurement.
{"formula": "BaAc2Tl3", "space_group": "P4/mmm", "property": "relaxed structure and formation energy", "method": {"name": "r²SCAN", "program": "our DFT code", "known_error": "On alloys and other crystals with few anions or none in our tests, it missed measured formation enthalpies by 0.05 eV per atom and volumes by 1.5% on average."}, "notes": ["A learned potential took the relaxation's first steps, and DFT finished it. No distortion of lower symmetry was looked for, except any that an order of spins or orbitals brings, so the crystal may be unstable against one.", "The values with spin–orbit coupling rest on a further run, with no atom moved. All the others leave it out. In our tests on six compounds, our DFT code and VASP differed by 0.01 eV per atom on average in the coupling's effect on the formation energy.", "The hull is built from a list of measured and predicted phases of these elements, in the same method. Most of those were relaxed by a learned potential and then loosely by DFT, which in a few left the potential's cell as it was.", "Without spin–orbit coupling, which lowers free atoms of Tl, Pb, Bi and Po, the cohesive energy is too high.", "The states at the Fermi level are averaged over about 0.1 eV.", "A label such as Tl1 counts that element's sites, in the structure's order.", "The formation energy is relative to bcc Ba, fcc Ac and hcp Tl.", "Our list of phases has no other structure of this formula, so none was compared.", "Actinium has no stable isotope, so this crystal is radioactive."], "values": {"formation_energy_eV_per_atom": -0.492, "energy_above_hull_meV_per_atom": 23, "cohesive_energy_eV_per_atom": 3.05, "band_gap_eV": 0.0, "states_at_fermi_level_per_eV_per_atom": 0.74, "unenhanced_sommerfeld_coefficient_mJ_per_K2_per_mol_of_atoms": 1.76, "density_g_per_cm3": 9.15, "volume_Å3_per_atom": 36.44, "magnetic_order": "none", "formation_energy_with_spin_orbit_eV_per_atom": -0.546, "band_gap_with_spin_orbit_eV": 0.0, "states_at_fermi_level_with_spin_orbit_per_eV_per_atom": 0.72, "dimensions_of_bonding": 3, "is_polar": false, "nearest_neighbours_Å": {"Ac–Tl": 3.53, "Ba–Tl": 3.74}, "neighbours": {"Ba": "8 Tl at 3.74 Å, 4 Ba at 4.18 Å and 2 Ac at 4.22 Å", "Ac": "8 Tl (4 at 3.53 and 4 at 3.60 Å), 5 Ac (1 at 4.11 and 4 at 4.18 Å) and 1 Ba at 4.22 Å", "Tl1": "8 Ac at 3.60 Å", "Tl2": "4 Ac at 3.53 Å and 4 Ba at 3.74 Å"}, "shortest_distances_of_other_pairs_Å": {"Tl–Tl": 3.98}, "lowest_mixture_of_other_formulas": [{"formula": "AcTl", "space_group": "Cmcm", "share_of_atoms": 0.667, "formation_energy_eV_per_atom": -0.506, "structure_is_by_analogy": true}, {"formula": "BaTl", "space_group": "Cmcm", "share_of_atoms": 0.333, "formation_energy_eV_per_atom": -0.531, "structure_is_by_analogy": true}], "energy_above_that_mixture_meV_per_atom": 23}, "structure": {"cell": {"a": 4.175, "c": 12.541}, "sites": [["Ba", "1a", 0, 0, 0], ["Ac", "2g", 0, 0, 0.3362], ["Tl", "1d", 0.5, 0.5, 0.5], ["Tl", "2h", 0.5, 0.5, 0.1825]], "relaxed_in": "r²SCAN", "before_relaxation": {"source": "a calculated one from the Open Quantum Materials Database", "space_group": "P4/mmm", "cell": {"a": 4.17, "c": 12.574}, "sites": [["Ba", "1a", 0, 0, 0], ["Ac", "2g", 0, 0, 0.3374], ["Tl", "1d", 0.5, 0.5, 0.5], ["Tl", "2h", 0.5, 0.5, 0.1834]]}}, "notes_on_the_results": {"notes": ["No lower state came from starting with parallel or opposed spins."]}, "run_times": {"relaxation_and_ground_state": ["The learned potential PET-MAD, first guess at the structure, which DFT may not use (6 atoms): 9 s on 4 vCPUs (Intel Xeon).", "Our DFT code, r²SCAN single point, 10 runs: from 4 s (6 atoms, 144 k-points, light settings) to 36 s (12 atoms, 72 k-points, spin-polarised, light settings) on 4 vCPUs (AMD EPYC), summing to 3.9 min.", "Our DFT code, r²SCAN relaxation (6 atoms, 243 k-points, 8 steps): 41 s on 4 vCPUs (AMD EPYC).", "Our DFT code, r²SCAN relaxation (6 atoms, 392 k-points, 5 steps): 40 s on 16 vCPUs (Intel Xeon).", "Our DFT code, r²SCAN single point with band energies (6 atoms, 196 k-points, bands at 121 k-points): 13 s on 4 vCPUs (AMD EPYC).", "Our DFT code, r²SCAN single point with density of states (6 atoms, 147 k-points, 1,176-point k-mesh for the density of states): 14 s on 4 vCPUs (AMD EPYC).", "Our DFT code, r²SCAN+SOC single point with density of states (6 atoms, 147 k-points, 1,176-point k-mesh for the density of states): 1.7 min on 16 vCPUs (Intel Xeon).", "Together these used 59 vCPU-minutes."]}}